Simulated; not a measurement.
{"formula": "CuSiF6·4H2O", "space_group": "P2_1/c", "property": "orbital make-up of the electronic states", "method": {"name": "r²SCAN+U+rVV10 (U = 3 eV on Cu), with Löwdin's projections of the states", "program": "our DFT code", "known_error": "In our tests on eleven compounds of Cr to Ni, VASP's U, which acts on other orbitals than our DFT code's, gave the d states 1 to 9 points more of the valence edge, in one made the lowest empty state another band's, and moved the d states' centre up by up to 0.4 eV and the anion's p down by up to 0.6 in the five where those were compared, while another choice of orbitals often changes a share by 10 to 60% of itself."}, "notes": ["Our DFT code projects the states on free atoms' orbitals, made orthogonal by Löwdin's method, and our own script averages over energy, so counts and shares are approximate.", "A shell's centre is the mean energy of the middle 80% of its filled states, over all its element's atoms, and its marks are the means around their 10% and 90% points. Its count includes its share of the bonds, so a formally empty shell has one too.", "What a shell has below the lowest energy that is counted, as in the 2s bands of N, O and F, is left out, so its count can be short.", "Energies are from the valence-band top, and states are counted down to −12 eV. A shell may have gaps between its marks, so its centre is a mean and needn't be a level. Weight in a distant band can pull a mark far out, and the centre too.", "The U lowers the filled states of the shell that it acts on and raises the empty ones, so these figures depend on its size.", "The shares of the highest filled and the lowest empty state are means over any states that are degenerate with them. Those within 0.3 eV can differ, since a flatter band nearby can outweigh that state.", "The rest of the states lies in shells that aren't named, such as most elements' outer s, or in no orbital, as between the atoms. Most metals' empty p shells aren't projected on, so their neighbours' counts and shares take in part of that weight.", "The remaining notes are on the crystal's structure and ground state.", "In our tests on five chlorides and bromides, the gap in r²SCAN with a U was up to 1.5 eV too narrow. We have tested no fluoride, whose gap may be several eV too narrow.", "r²SCAN+U+rVV10 can choose the wrong magnetic order, or give one to a crystal that really has none."], "caution": "The crystal's structure or ground state is in some doubt; see the notes after the results.", "values": {"filled_shells": {"Cu 3d": {"electrons_per_atom": 9.2, "centre_eV": -2.45, "lower_mark_eV": -5.0, "upper_mark_eV": -0.6}, "H 1s": {"electrons_per_atom": 0.3, "centre_eV": -6.83, "lower_mark_eV": -7.8, "upper_mark_eV": -4.3}, "Si 3p": {"electrons_per_atom": 0.6, "centre_eV": -5.44, "lower_mark_eV": -6.1, "upper_mark_eV": -4.1}, "O 2p": {"electrons_per_atom": 5.0, "centre_eV": -3.91, "lower_mark_eV": -7.3, "upper_mark_eV": -1.0}, "F 2p": {"electrons_per_atom": 5.6, "centre_eV": -3.35, "lower_mark_eV": -6.0, "upper_mark_eV": -1.7}}, "shares_within_0.3_eV_of_the_valence_band_top_percent": {"O 2p": 44, "Cu 3d": 42, "F 2p": 10, "the rest": 4}, "shares_within_0.3_eV_of_the_conduction_band_bottom_percent": {"Cu 3d": 74, "O 2p": 21, "the rest": 5}, "shares_of_the_highest_filled_state_percent": {"O 2p": 74, "Cu 3d": 21, "F 2p": 2, "the rest": 2}, "shares_of_the_lowest_empty_state_percent": {"Cu 3d": 74, "O 2p": 20, "H 1s": 1, "the rest": 5}, "other_spins_edge_below_the_valence_band_top_eV": 0.12, "other_spins_edge_above_the_conduction_band_bottom_eV": 2.79, "top_and_bottom_have_opposite_spins": true}, "structure": {"cell": {"a": 5.165, "b": 9.455, "c": 7.144, "beta": 106.01}, "sites": [["Cu", "2a", 0, 0, 0], ["H", "4e", 0.2477, 0.1223, 0.7836], ["H", "4e", 0.2183, 0.6432, 0.2846], ["H", "4e", 0.2169, 0.7329, 0.466], ["H", "4e", 0.2441, 0.2227, 0.956], ["Si", "2d", 0.5, 0, 0.5], ["O", "4e", 0.1102, 0.6644, 0.374], ["O", "4e", 0.259, 0.1234, 0.9224], ["F", "4e", 0.2469, 0.1024, 0.5375], ["F", "4e", 0.2959, 0.5609, 0.7914], ["F", "4e", 0.4031, 0.6368, 0.1219]], "relaxed_in": "r²SCAN+U+rVV10 (U = 3 eV on Cu)", "starting_structure": "a measured one from the Crystallography Open Database"}, "ground_state": {"method": "r²SCAN+U+rVV10", "program": "our DFT code", "energy_above_hull_meV_per_atom": 0, "magnetic_order": "ferromagnetic", "kind_of_order_is_decided_in_this_method": false}, "notes_on_the_results": {"notes": ["The remaining notes are on the crystal's structure and ground state.", "Its volume ends 6% smaller than in the measured structure from which it began. The calculation leaves out thermal and zero-point expansion.", "The magnetic order is undecided, since the lowest states are too close to rank with confidence.", "The electrons with a U may settle in several states, and this is the lowest that a search found in this cell."]}, "run_times": {"this_property": ["Our DFT code, r²SCAN+U+rVV10 single point with density of states (40 atoms, 60 k-points, 528-point k-mesh for the density of states, spin-polarised): 2.6 min on 16 vCPUs (Intel Xeon)."]}}